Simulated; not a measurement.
{"formula": "PtSnTe", "space_group": "Pca2_1", "property": "self-trapping of a carrier as a small polaron", "of": {"carrier": "electron"}, "method": {"name": "r²SCAN supercell at one k-point, searched from several distortions in PBEsol, with the carrier's self-interaction avoided by taking its energy from an orbital of the distorted, neutral cell and its forces from a run with a twentieth of it", "program": "VASP 6.6.1, with our DFT code for the permittivities", "known_error": "In 34 cases in oxides and halides, of which only three were free holes, it agreed with measurement on whether a carrier traps itself."}, "notes": ["A starting distortion around a single atom was calculated for Pt and Sn, and for no other element.", "The values leave out spin–orbit coupling."], "caution": "Some of these results are doubtful; see the notes after them.", "structure": {"cell": {"a": 6.542, "b": 6.567, "c": 6.528}, "sites": [["Pt", "4a", 0.0043, 0.2452, 0], ["Sn", "4a", 0.1286, 0.1189, 0.37], ["Te", "4a", 0.1247, 0.6287, 0.1229]], "relaxed_in": "r²SCAN", "starting_structure": "a calculated one from the Materials Cloud three-dimensional crystals database, as copied in the data set Massive Atomic Diversity"}, "values": {"trapping_energy_eV": 0.0}, "ground_state": {"method": "r²SCAN", "program": "our DFT code", "energy_above_hull_meV_per_atom": 0, "magnetic_order": "none"}, "notes_on_the_results": {"notes": ["The supercell has 48 atoms, and its images lie 11.3 Å apart. In that cell, at one mean-value k-point, away from Γ, VASP relaxed four starting distortions with PBEsol, in which none bound the electron, and then the likeliest of them with r²SCAN. In r²SCAN, at that k-point, the undistorted cell's lowest empty orbital is 55% on Pt, 23% on Sn and 22% on Te, counting only what lies within spheres about the atoms, which would miss much of it if it is s-like.", "No self-trapped electron was found. From the likeliest starting structure it spread too far to count as localised in both functionals, even when the forces that it exerts on the atoms were artificially increased. So the trapping energy is given as 0. A large polaron, wider than the cell, isn't ruled out.", "Another form of this crystal is 4 meV per atom lower, so this one may be unstable to a distortion that this supercell can't hold.", "The remaining notes are on the crystal's structure and ground state.", "Without spin–orbit coupling, a narrow gap in r²SCAN of a compound of Sb, Te, Hg or Tl can be too wide as well as too narrow."]}, "run_times": {"this_property": ["Our DFT code, r²SCAN single point (12 atoms, 36 k-points): 12 s on 4 vCPUs (AMD EPYC).", "Our DFT code, r²SCAN DFPT permittivity and Born charges with their ground state (12 atoms, 36 k-points): 6.2 min on 16 vCPUs (Intel Xeon).", "Our DFT code, r²SCAN DFPT Γ-point phonons with their ground state (12 atoms, 36 k-points): 28 min on 16 vCPUs (Intel Xeon)."]}}